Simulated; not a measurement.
{"formula": "Sr2BiPuO6", "space_group": "C2/m", "property": "effective masses", "method": {"name": "r²SCAN without spin–orbit coupling or phonons, as the bare bands' conductivity masses, averaged over each edge's carriers at 300 K", "program": "The DFT code and BoltzTraP2 26.3.1"}, "notes": ["A carrier's mass is the harmonic mean over directions.", "The distance to the next band is the least at one k-point, among the states within 0.1 eV of the edge.", "The masses are averaged over magnetic domains.", "The moments are held in their order, which a real crystal may have lost at 300 K. Another order, even of nearly the same energy, can halve or double a heavy mass.", "Values are capped at 50 mₑ. A heavier mass is only rough, and the interpolation's noise can make it far too light.", "In reality an actinide's 5f bands are much changed by spin–orbit coupling and by correlation, which are left out, so the figures for any edge that is made of them are only a rough guide.", "The remaining notes are on the crystal's structure and ground state.", "A partly filled 5f shell has several states in r²SCAN, and a calculation can end in one that is up to 0.1 eV per atom above the lowest, with another gap and another ranking of the magnetic orders.", "r²SCAN puts the filled 5f levels of plutonium too high and the empty ones too low, so the real gap may be much wider than r²SCAN's, as it was by 1.5 to 2 eV in our tests of three dioxides.", "With spin–orbit coupling a gap in r²SCAN is usually too narrow, so it needn't be nearer the real one than the gap without.", "r²SCAN can choose the wrong magnetic order, or give one to a crystal that really has none."], "caution": "Some of these results are doubtful; see the notes after them.", "values": {"electron_mass_mₑ": "over 50", "electron_masses_by_direction_mₑ": {"at 4° from c": "over 50", "at 4° from the normal to the bc plane": "over 50", "along b": "over 50"}, "electron_density_of_states_mass_mₑ": 31, "effective_density_of_conduction_states_at_300_K_per_cm3": 4.2e+21, "distance_to_the_next_conduction_band_of_its_spin_eV": 0.4, "hole_mass_mₑ": 7.0, "hole_masses_by_direction_mₑ": {"at 8° from c": 4.6, "along b": 8.7, "at 8° from the normal to the bc plane": 10}, "hole_density_of_states_mass_mₑ": 7.5, "effective_density_of_valence_states_at_300_K_per_cm3": 5.1e+20, "distance_to_the_next_valence_band_of_its_spin_eV": 0.03}, "structure": {"cell": {"a": 10.474, "b": 6.089, "c": 6.095, "beta": 125.06}, "sites": [["Sr", "4i", 0.2489, 0, 0.7254], ["Bi", "2a", 0, 0, 0], ["Pu", "2d", 0, 0.5, 0.5], ["O", "4i", 0.2641, 0, 0.1496], ["O", "8j", 0.0668, 0.2578, 0.3288]], "relaxed_in": "r²SCAN", "starting_structure": "a calculated one, made by putting other elements into a structure from the Materials Project or the Crystallography Open Database and relaxing it with the learned potential PET-OMat"}, "ground_state": {"method": "r²SCAN", "program": "dft", "energy_above_hull_meV_per_atom": 59, "magnetic_order": "antiferromagnetic"}, "notes_on_the_results": {"notes": ["Electrons: 400 mₑ at 4° from c, 1500 at 4° from the normal to the bc plane and 2800 along b, with a harmonic mean of 850. Their density-of-states mass, with all bands and valleys, is 30.6 mₑ. At the edge's own wavevector, the next band of its spin lies 0.44 eV higher. Among the states within 0.1 eV of the edge, that vertical distance falls to about 0.40 eV.", "The gap of these bands, 1.28 eV, is well under HSE06's, 2.36, so their edges may be other states than the real ones, or have other shapes.", "The magnetic cell is twice as large as the crystal's primitive cell. That folds the bands, so the next band can be the same one, brought from another wavevector.", "The remaining notes are on the crystal's structure and ground state.", "The ground state's moments on plutonium are the spins alone, without the orbital moments that spin–orbit coupling brings. The real moments on plutonium, and their order, may be quite different, or they may vanish."], "on_the_method": {"known_error": "We have no test on magnets or on bands as narrow as its electrons' and holes', whose masses depend strongly on the functional, and whose real carriers often hop as small polarons."}}, "run_times": {"this_property": ["r²SCAN single point with band energies, 5 runs (20 atoms, 108 k-points, spin-polarised): from 4.2 min (bands at 320 k-points) to 18 min (bands at 301 k-points) on 16 vCPUs, summing to 58 min.", "BoltzTraP2, band interpolation and Boltzmann transport (20 atoms, 16 bands, 402 irreducible k-points): 15 s on 4 vCPUs (AMD EPYC).", "Together these used 15 vCPU-hours."]}}